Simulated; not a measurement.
{"formula": "Ba2SrSn2O7", "space_group": "I4/mmm", "property": "refractive index and optical absorption", "method": {"name": "r²SCAN by independent particles, moved to HSE06's gap, without excitons, local fields, phonons or spin–orbit coupling", "program": "dft", "known_error": "In our tests on 54 crystals with direct gaps over 1.2 eV, it missed the refractive index measured below the gap by 3% on average, while Abbe numbers were about a quarter too high, and absorption near the edge was often only half the measured."}, "notes": ["The onsets share the error of HSE06's gap. In our tests on 31 oxides and halides of Zn, Cd, Ga, In, Ge, Sn or Sb, HSE06's gap was nearly always narrower than the measured one, by 0.55 eV on average.", "The remaining notes are on the crystal's structure and ground state.", "The gap in r²SCAN is typically 20 to 30% too narrow, by our tests."], "caution": "Some of these results are doubtful; see the notes after them.", "structure": {"cell": {"a": 4.114, "c": 21.417}, "sites": [["Ba", "4e", 0, 0, 0.1844], ["Sr", "2a", 0, 0, 0], ["Sn", "4e", 0, 0, 0.4052], ["O", "2b", 0, 0, 0.5], ["O", "4e", 0, 0, 0.3087], ["O", "8g", 0, 0.5, 0.0921]], "relaxed_in": "r²SCAN", "starting_structure": "a calculated one, made by putting other elements into a structure from the Materials Project or the Crystallography Open Database and relaxing it with the learned potential PET-OMat"}, "values": {"refractive_index_at_long_wavelengths": 1.93, "electronic_permittivity": 3.73, "refractive_index_at_589_nm": 1.97, "refractive_index_at_589_nm_by_polarisation": {"across c": 1.96, "along c": 1.98}, "birefringence_at_long_wavelengths": 0.021, "birefringence_at_589_nm": 0.023, "abbe_number": 36, "onset_of_direct_absorption_at_1_per_μm_eV": 4.29, "onset_above_band_gap_eV": 0.48, "onset_of_direct_absorption_at_10_per_μm_eV": 4.96, "direct_absorption_at_589_nm_per_μm": 0, "efficiency_of_an_ideal_solar_cell_0.5_μm_thick_by_direct_absorption_percent": 0.0}, "ground_state": {"method": "r²SCAN", "program": "dft", "energy_above_hull_meV_per_atom": 15, "magnetic_order": "none"}, "notes_on_the_results": {"notes": ["Every transition is moved up by 0.94 eV, which makes the least direct gap 4.23 eV, as in HSE06. The band gap in HSE06 is 3.81 eV, and without phonons nothing is absorbed between the two.", "The transition across r²SCAN's least direct gap, at Γ, is forbidden or nearly so: its Kane energy 2|p|²/m is under 0.01 eV. The first transition at that point whose mean Kane energy is 1 eV or more lies 0.05 eV higher.", "The polarisations' onsets lie close together: their spread, from where one reaches 1 per μm to where all do, is 0.02 eV.", "Up to 11 eV, the mean ε₂, smoothed, has a peak of 5.2 at 9.1 eV.", "Spin–orbit coupling, which is left out, narrows the least direct gap by 0.07 eV, and may move the onsets by as much."]}, "run_times": {"this_property": ["HSE06 single point with band energies (12 atoms, 64 k-points, bands at 3 k-points): 20 s on 16 vCPUs (AMD EPYC).", "r²SCAN single point with independent-particle optics, 2 runs (12 atoms, 100 k-points): 13 s (1 k-point for the optics, 35 empty bands) and 3.5 min (54 empty bands) on 4 vCPUs (AMD EPYC).", "Together these used 20 vCPU-minutes."]}}